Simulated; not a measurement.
{"step": "Ni(dmap)2* → Ni(dmap)* + dmap*", "covered_by": "Ni*, 12 in the cell, or 7.8 a nm²", "abbreviations": {"dmap": "1-dimethylamino-2-propoxide, C5H12NO"}, "face": "NiSi(111)", "about": "Part of a network of reactions for the thermal atomic layer deposition of NiSi on itself. The slab was cut from the crystal at rev-vdW-DF2's lattice (a = 5.156, b = 3.364, c = 5.600 Å), and is 8.2 Å thick, with its lowest 57% of atoms held and Ni and Si outermost. In rev-vdW-DF2 it had the lowest surface energy, by only 1 to 3%, of 39 endings of 9 low-index faces that aren't polar, each in its smallest cell, at chemical potentials midway between those of the film's equilibria with its two neighbouring solids. In rev-vdW-DF2's tests of this slab with Cl, CO and an adatom, a finer k-mesh than the energies' moved an energy of adsorption by up to 0.01 eV (0.8%), a wider cell (where the site was the same) by 0.009 eV (0.7%), and more held layers by 0.03 eV (2.3%), where the percentages are of those energies' mean size.", "method": "Plane-wave PAW DFT in our DFT code. rev-vdW-DF2 made the structures and vibrations, from starts that learned potentials proposed, and r²SCAN+rVV10, optB88-vdW and RPBE are single points on those structures. optB88-vdW is close kin to rev-vdW-DF2, so their agreement shows little. RPBE has no dispersion, so it binds large fragments too weakly, to the slab and to each other. A star marks what is adsorbed. Energies are electronic, with no zero-point energy unless they say so. PET-MAD ran with D3 dispersion. The slab is Ni56Si64, with its lowest 68 atoms held, in a cell of 1.54 nm² by 27.5 Å, with a dipole correction. Its k-mesh is 2×2 shifted for structures and 3×3 shifted for energies, which are extrapolated from a Gaussian smearing of 0.2 eV. Each energy had a search for lower electronic states. rev-vdW-DF2's also tested for a magnet, and the other methods have spin only where it found one. But r²SCAN+rVV10, which favours magnets, was tried with spin on this layer in any case. In a bond or a structure the slab's atoms are marked (s) and the layer's (l), and z is from the slab's highest atom under the layer alone. Atoms count as bonded within 1.22 times the sum of their covalent radii plus 0.1 Å, and hollows of different stacking aren't told apart. Wavenumbers are with the slab held still, so by the reduced mass the stretch of a bond to one of its atoms is too low, by up to about half where that atom is much the lighter. The layer is held still too, so the stretch of a heavy atom's bond to one of its light atoms can be several times too low. The layer serves as the surface. Its atoms stay near their places in the lowest arrangement found in which all touch the slab, and none of the slab's moves by over about 1.8 Å. Each energy is taken against that layer alone. Whatever the equation names is added to the whole layer. Whether such a layer would form, or last at a process's temperature, isn't tested here. Each reactant and product is at its lowest found, in a cell of its own with the whole layer.", "the_layer_alone_in_rev-vdW-DF2": {"copies_by_their_bonds": {"Ni to 4 Ni and 4 Si": 4, "Ni to 1 Ni and 4 Si": 4, "Ni to 2 Ni and 3 Si": 4}, "contacts_of_bonding_length_between_copies": {"Ni–Ni": 12}, "it_rebuilds_the_face": "It moves atoms of the slab by up to about 1.1 Å."}, "search": "The learned potential PET-MAD began 32 scans, and refined the lowest. DFT tried 3 of its lowest paths, and a lower one may exist. Moves between sites are taken to be faster than the step.", "known_errors": ["Against 15 barriers of small molecules on Ru, Rh, Ir and NiAl, derived from measurements (three are those of functionals that match molecular beams, one of them RPBE), the mean absolute error was 0.41 eV (46% of the mean size) in rev-vdW-DF2, 0.50 (55%) in r²SCAN+rVV10, 0.35 (39%) in optB88-vdW and 0.16 (18%) in RPBE. On average rev-vdW-DF2 put the 7 from the gas 0.56 eV (77%) too low, the 5 splittings on the surface 0.29 eV (31%) too low and the 3 recombinations 0.28 eV (22%) too high. In rev-vdW-DF2, 29 differences between them of over 0.2 eV (0.87 on average) were 58% off, and 86% had the right sign. So rev-vdW-DF2 missed our pass mark (0.2 eV and 25%, with differences under 50% off and 85% right in sign). RPBE met it. Trends between faces are barely tested. No measured case had a halogen, a precursor or a large ligand, or was on Mo or a silicide.", "In all 26 whole reactions that were checked against tabulated enthalpies (of metal halides, carbonyls and RuO₄), all four methods put the way from the gaseous precursor to the film too far uphill, by a mean 1.6 to 1.9 eV a molecule (47% to 57% of the mean size). Their spread doesn't show this error, and how it's shared among the steps is unknown.", "That check is of clean faces. Among spectators only two values were checked, water's binding among O on Ru and CO's barrier to burning among O on Rh (with 0.44 of a layer, against the measured 0.5), and the mean absolute error was 0.18 eV (20% of the mean size) in rev-vdW-DF2, 0.33 (37%) in r²SCAN+rVV10, 0.18 (21%) in optB88-vdW and 0.27 (30%) in RPBE. These are too few for a pass.", "A lower arrangement may exist. A fragment that is no step's reactant has seldom had such a start.", "Of 161 random states and tops on covered faces, a search twice as long from another seed found one lower by over 0.1 eV for 29 (18%), by 1.12 eV at most, and only a higher one for 25. It found one for 1 of the 2 that had none.", "In 14 random cases with no spin in the narrower cells, VASP's r²SCAN+rVV10 gave the saddles' heights over their two ends within 0.008 eV of this program's on average (1.0% of their mean size), and 0.04 eV at worst."], "outcome": "The top is a saddle that was converged on DFT's forces, with a negative curvature along its mode. DFT relaxations from its two sides gave the structures before and after it. Those could stop at 0.05 eV/Å, so either may be a shelf and no true minimum. It's the highest point of a path of several stages, not all of which DFT followed. The reactants are still whole on both sides of this saddle, so it only changes how they're bound. A further search went on from there towards the products, and its top lies 0.15 eV lower in rev-vdW-DF2.", "top_above_the_reactants_eV": {"covered": {"rev-vdW-DF2": 0.38, "r²SCAN+rVV10": 0.28, "optB88-vdW": 0.39, "RPBE": 0.31, "range": "0.11 eV, 32% of their mean size (0.11 eV without RPBE)"}, "clean": {"rev-vdW-DF2": 0.27, "r²SCAN+rVV10": 0.39, "optB88-vdW": 0.23, "RPBE": 0.17}}, "top_above_the_free_molecule_eV": {"covered": {"rev-vdW-DF2": -2.88, "r²SCAN+rVV10": -3.35, "optB88-vdW": -3.08, "RPBE": -0.62, "range": "2.73 eV, 110% of their mean size (0.47 eV without RPBE)", "signs": "agree"}, "clean": {"rev-vdW-DF2": -4.44, "r²SCAN+rVV10": -4.68, "optB88-vdW": -4.63, "RPBE": -2.55}}, "rise_of_the_top_from_the_clean_face_eV": {"rev-vdW-DF2": 1.56, "r²SCAN+rVV10": 1.33, "optB88-vdW": 1.55, "RPBE": 1.93, "range": "0.60 eV, 38% of their mean size (0.23 eV without RPBE)", "signs": "agree"}, "rates": {"about": "By transition-state theory, at kT/h over the highest in free energy of the top and the two sides, with no tunnelling, diffusion or count of equivalent paths. Where two fragments meet, a constant is per site, and is to be multiplied by both coverages. The adsorbate's atoms vibrate harmonically on a rigid slab, with imaginary modes and those under 50 cm⁻¹ raised to that, which understates the entropy of what is loosely bound. They leave out the layer's own vibrations and the entropy of its arrangements. The products apart have no energy here, so no rise to them is counted.", "°C": [200, 300, 400], "forward": {"rev-vdW-DF2_zero_point_change_to_the_top_eV": -0.04, "rev-vdW-DF2_prefactor_over_the_top_at_300_°C_per_s": "4.6e+12", "log10_rate_constant_per_s": {"rev-vdW-DF2": [9.1, 9.7, 10.2], "r²SCAN+rVV10": [10.1, 10.6, 10.9], "optB88-vdW": [9.0, 9.6, 10.1], "RPBE": [9.8, 10.3, 10.7], "range": [1.1, 1.0, 0.8], "range_without_RPBE": [1.1, 1.0, 0.8]}}, "from_the_gas": {"about": "Of an ideal gas that is trapped at every collision, and then either leaves or takes this step, on 15 sites a nm².", "collisions_per_site_and_s_at_10_Pa": [5000.0, 4500.0, 4200.0], "log10_chance_per_collision": {"rev-vdW-DF2": [0.0, 0.0, 0.0], "r²SCAN+rVV10": [0.0, 0.0, 0.0], "optB88-vdW": [0.0, 0.0, 0.0], "RPBE": [-0.1, -0.4, -1.0], "range": [0.1, 0.4, 1.0], "range_without_RPBE": [0.0, 0.0, 0.0]}}}, "in_rev-vdW-DF2": {"apart": {"Ni(dmap)2*": "Ni to 2 Ni and 1 Si; O to 1 Ni; O to 1 Si"}, "along_the_path": {"before": {"eV_against_the_top_on_the_structures_mesh": -0.08, "parting_Ni1–O27_Å": 1.96, "bonded": "Ni to 2 Ni and 1 Si; O to 1 Ni; O to 1 Si"}, "top": {"eV_against_the_top_on_the_structures_mesh": 0.0, "parting_Ni1–O27_Å": 1.97, "bonded": "Ni to 2 Ni and 1 Si; O to 1 Ni; O to 1 Si"}, "after": {"eV_against_the_top_on_the_structures_mesh": -0.29, "parting_Ni1–O27_Å": 2.02, "bonded": "Ni to 2 Ni and 1 Si; O to 1 Ni; O to 1 Si; N to 1 Ni"}}, "at_the_top": {"bonds_to_the_slab_Å": {"Ni1–Si(s)": [2.4], "Ni1–Ni(l)": [2.43, 2.6], "O8–Ni(l)": [1.91], "O27–Si(s)": [1.77]}, "own_bonds_Å": {"C2–C6": 1.52, "Ni1–O8": 1.91, "C6–O8": 1.44, "C6–C9": 1.52, "Ni1–N12": 2.23, "C9–N12": 1.48, "N12–C13": 1.47, "N12–C17": 1.47, "C21–C25": 1.52, "Ni1–O27": 1.97, "C25–O27": 1.47, "C25–C28": 1.52, "C28–N31": 1.46, "N31–C32": 1.46, "N31–C36": 1.46}, "bader_charge_e": -0.66, "bader_charges_e": {"Ni1": 0.56, "C2": 0.02, "C6": 0.5, "O8": -1.01, "C9": 0.29, "N12": -0.94, "C13": 0.31, "C17": 0.3, "C21": 0.02, "C25": 0.42, "O27": -1.26, "C28": 0.34, "N31": -0.96, "C32": 0.3, "C36": 0.34}, "work_function_eV": {"the_layer_alone": 4.9, "with_it": 3.52}, "wavenumbers_cm-1": "53i 46 53 62 76 90 102 106 128 133 149 164 172 175 184 189 210 225 233 241 260 265 267 271 303 319 357 362 380 404 407 441 449 459 479 502 519 559 627 794 820 827 829 898 898 905 907 991 1002 1026 1028 1033 1052 1069 1070 1077 1079 1109 1111 1138 1145 1169 1185 1224 1248 1255 1261 1280 1286 1311 1312 1345 1347 1352 1358 1371 1388 1396 1401 1407 1420 1421 1422 1424 1427 1430 1431 1435 1438 1445 1447 1449 1453 2711 2804 2823 2835 2846 2851 2873 2882 2906 2936 2945 2954 2976 2983 2996 2997 3001 3003 3013 3019 3019 3019 3028 3051", "structure_Å": "Ni1 0.00 0.00 1.88; C2 -3.39 -1.85 3.42; H3 -3.57 -2.53 2.57; H4 -4.13 -1.04 3.37; H5 -3.55 -2.41 4.35; C6 -1.99 -1.28 3.38; H7 -1.81 -0.76 4.35; O8 -1.82 -0.27 2.37; C9 -0.93 -2.35 3.19; H10 -1.01 -3.15 3.96; H11 -1.08 -2.82 2.20; N12 0.42 -1.73 3.22; C13 0.83 -1.49 4.61; H14 0.88 -2.44 5.17; H15 1.83 -1.03 4.62; H16 0.12 -0.82 5.12; C17 1.42 -2.61 2.58; H18 1.53 -3.56 3.14; H19 2.39 -2.10 2.52; H20 1.10 -2.84 1.55; C21 3.62 1.03 3.41; H22 3.38 0.12 3.98; H23 4.05 1.77 4.10; H24 4.37 0.78 2.65; C25 2.37 1.60 2.75; H26 2.67 2.52 2.19; O27 1.86 0.65 1.76; C28 1.28 1.97 3.75; H29 1.03 1.08 4.35; H30 1.70 2.73 4.45; N31 0.06 2.44 3.11; C32 0.23 3.79 2.56; H33 1.01 3.81 1.79; H34 0.50 4.51 3.36; H35 -0.72 4.11 2.10; C36 -1.08 2.41 4.01; H37 -2.00 2.65 3.45; H38 -1.21 1.40 4.43; H39 -0.97 3.13 4.85; Si(s) -0.03 -0.57 -0.46; Ni(l) -0.51 1.57 0.09; Ni(l) -2.16 -0.47 0.50; Si(s) 2.33 1.01 0.09"}}, "notes": ["Ni(dmap)2* is bound differently on the clean face (Ni to 2 Ni and 3 Si; O to 1 Si (×2)), so the two faces' values are of unlike states.", "The two faces' tops are bound in unlike ways, so their difference includes a change of path."], "notes_on_the_results": {"doubts": ["In rev-vdW-DF2 1 of 6 starts of Ni(dmap)2* on the clean face didn't stay as they were. The lowest of those became Ni(dmap)* + dmap*, 0.53 eV above the given state, which may be short-lived."]}, "run_times": ["a search for a fragment's layers with the learned potential PET-MAD (157 atoms): 8,563 s on 16 vCPUs (AMD EPYC).", "anneals by molecular dynamics, and relaxations with a learned potential, and not DFT (132 atoms): 110 s on one shared H100.", "relaxations with a learned potential, and not DFT (132 atoms): 2 s on one shared H100.", "rev-vdW-DF2 relaxation of a slab in our DFT code, 4 runs (132 atoms): 207 to 671 s each on 16 vCPUs (AMD EPYC, Intel Xeon).", "rev-vdW-DF2 single point on a slab in our DFT code, with a search for lower electronic states, 4 runs (132 to 171 atoms): 91 to 1,531 s each on 16 vCPUs (Intel Xeon).", "a search for a fragment's poses with the learned potential PET-MAD (171 atoms): 2,714 s on 16 vCPUs (Intel Xeon).", "a search for a step's saddles with the learned potential PET-MAD, 2 runs (171 atoms): 3,271 to 3,512 s each on 16 vCPUs (Intel Xeon).", "rev-vdW-DF2 search for a saddle and its ends in our DFT code, with the learned potential PET-MAD choosing the steps, 2 runs (171 atoms): 4,341 to 5,864 s each on 16 vCPUs (Intel Xeon).", "r²SCAN+rVV10 single point on a slab in our DFT code, with a search for lower electronic states, 2 runs (132 to 171 atoms): 255 to 815 s each on 16 vCPUs (AMD EPYC, Intel Xeon).", "optB88-vdW single point on a slab in our DFT code, with a search for lower electronic states, 2 runs (132 to 171 atoms): 203 to 317 s each on 16 vCPUs (Intel Xeon).", "RPBE single point on a slab in our DFT code, with a search for lower electronic states, 2 runs (132 to 171 atoms): 84 to 158 s each on 16 vCPUs (AMD EPYC, Intel Xeon).", "r²SCAN+rVV10 single point on a slab in our DFT code, with a search for lower electronic states, 2 runs (132 to 171 atoms): 396 to 987 s each on 32 vCPUs (AMD EPYC, Intel Xeon).", "rev-vdW-DF2 force constants of an adsorbate by finite differences in our DFT code, 7 runs (171 atoms): 1,469 to 2,561 s each on 16 vCPUs (Intel Xeon)."]}